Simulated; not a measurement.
{"series": "Capture at the levels of Sb_In in zinc-blende InP", "what_changes": "the charge", "about": "These values are gathered from the members' own records, and the series may have further members that aren't given here. A pair of members is compared in the methods that have both. The methods disagree on it if two put it in opposite orders, each by more than any stated margin, and it's otherwise too close to tell if one is within that margin. Signs are counted likewise. A percentage is null where the mean size is within the margin. Agreement between methods doesn't show that they're right.", "quantities": [{"quantity": "the level above the valence band, in eV", "methods_and_checks": ["DFT, in supercells of 120 to 224 sites, with the screened hybrid HSE06, r²SCAN with 1/ε∞ of exact exchange (DD-r²SCAN), the middle-range hybrid HISS and plain r²SCAN. Each has its own band edges and its own curves, along the line between the two charges' minima. A small v is a vacancy. HSE06's levels passed their lab check, missing 55 measured ones, mostly in Si, Ge and GaN, by 0.13 eV on average (10% of the gap), while HISS's and r²SCAN's failed it. HSE06's differences within a host missed by 0.14 eV, nearly their own mean size, its only three in oxides were about 0.4 eV too shallow, and no gate oxide or silicon nitride was checked."], "members": [{"member": "(+2/+1)", "HSE06": 0.86, "DD-r²SCAN": 0.83, "HISS": 1.09, "r²SCAN": 0.55}, {"member": "(+1/0)", "HSE06": 1.16, "DD-r²SCAN": 1.18, "HISS": 1.4, "r²SCAN": 0.89}], "agreement": {"margin": 0.03, "all methods": {"on_each_member's_sign": {"disagree": 0}, "on_each_pair's_order": {"disagree": 0}}, "DD-r²SCAN against HSE06": {"on_each_member's_sign": {"disagree": 0}, "on_each_pair's_order": {"disagree": 0}, "mean_difference": -0.005, "mean_absolute_difference_as_percent_of_the_mean_size": 2.5, "mean_absolute_difference_in_changes_between_members_as_percent_of_their_mean_size": 16.7}, "HISS against HSE06": {"on_each_member's_sign": {"disagree": 0}, "on_each_pair's_order": {"disagree": 0}, "mean_difference": 0.235, "mean_absolute_difference_as_percent_of_the_mean_size": 23.3, "mean_absolute_difference_in_changes_between_members_as_percent_of_their_mean_size": 3.3}, "r²SCAN against HSE06": {"on_each_member's_sign": {"disagree": 0}, "on_each_pair's_order": {"disagree": 0}, "mean_difference": -0.29, "mean_absolute_difference_as_percent_of_the_mean_size": 28.7, "mean_absolute_difference_in_changes_between_members_as_percent_of_their_mean_size": 13.3}}}, {"quantity": "the mean of the two charges' relaxation energies, in eV", "methods_and_checks": ["DFT, in supercells of 120 to 224 sites, with the screened hybrid HSE06, r²SCAN with 1/ε∞ of exact exchange (DD-r²SCAN), the middle-range hybrid HISS and plain r²SCAN. Each has its own band edges and its own curves, along the line between the two charges' minima. A small v is a vacancy. These missed their lab check: 20 in HSE06, mostly in GaN, were too large by 0.17 eV on average (53% of their mean), as an offset and not a factor, though changes within a host were good to 28%."], "members": [{"member": "(+2/+1)", "HSE06": 0.27, "DD-r²SCAN": 0.28, "HISS": 0.31, "r²SCAN": 0.25}, {"member": "(+1/0)", "HSE06": 0.19, "DD-r²SCAN": 0.19, "HISS": 0.21, "r²SCAN": 0.17}], "agreement": {"margin": 0.03, "all methods": {"on_each_member's_sign": {"disagree": 0}, "on_each_pair's_order": {"disagree": 0}}, "DD-r²SCAN against HSE06": {"on_each_member's_sign": {"disagree": 0}, "on_each_pair's_order": {"disagree": 0}, "mean_difference": 0.005, "mean_absolute_difference_as_percent_of_the_mean_size": 2.2, "mean_absolute_difference_in_changes_between_members_as_percent_of_their_mean_size": 12.5}, "HISS against HSE06": {"on_each_member's_sign": {"disagree": 0}, "on_each_pair's_order": {"disagree": 0}, "mean_difference": 0.03, "mean_absolute_difference_as_percent_of_the_mean_size": 13.0, "mean_absolute_difference_in_changes_between_members_as_percent_of_their_mean_size": 25.0}, "r²SCAN against HSE06": {"on_each_member's_sign": {"disagree": 0}, "on_each_pair's_order": {"disagree": 0}, "mean_difference": -0.02, "mean_absolute_difference_as_percent_of_the_mean_size": 8.7, "mean_absolute_difference_in_changes_between_members_as_percent_of_their_mean_size": 0.0}}}, {"quantity": "the classical barrier to capturing an electron, in eV, where the level is in the gap and the curves give one under 2.5", "methods_and_checks": ["DFT, in supercells of 120 to 224 sites, with the screened hybrid HSE06, r²SCAN with 1/ε∞ of exact exchange (DD-r²SCAN), the middle-range hybrid HISS and plain r²SCAN. Each has its own band edges and its own curves, along the line between the two charges' minima. A small v is a vacancy. These missed their lab check: half of 16 in HSE06 were 0.12 to 2.3 eV where the measured activation energy is under 0.09, so a high one doesn't show that the real capture is slow."], "members": [{"member": "(+2/+1)", "note": "HSE06's, DD-r²SCAN's, HISS's and r²SCAN's rest on an extended curve.", "HSE06": 0.05, "r²SCAN": 0.05}, {"member": "(+1/0)", "HSE06": 0.0, "DD-r²SCAN": 0.02, "HISS": 0.02, "r²SCAN": 0.0}]}, {"quantity": "the classical barrier to capturing a hole, in eV, where the level is in the gap and the curves give one under 2.5", "methods_and_checks": ["DFT, in supercells of 120 to 224 sites, with the screened hybrid HSE06, r²SCAN with 1/ε∞ of exact exchange (DD-r²SCAN), the middle-range hybrid HISS and plain r²SCAN. Each has its own band edges and its own curves, along the line between the two charges' minima. A small v is a vacancy. These missed their lab check: half of 16 in HSE06 were 0.12 to 2.3 eV where the measured activation energy is under 0.09, so a high one doesn't show that the real capture is slow."], "members": [{"member": "(+2/+1)"}, {"member": "(+1/0)"}]}]}